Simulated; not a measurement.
{"formula": "Ag2InGaS4", "space_group": "I-4", "property": "spin–orbit splittings at the band edges", "method": {"name": "r²SCAN with spin–orbit coupling", "program": "dft", "known_error": "In our tests on 11 semiconductors with no atom heavier than tellurium, r²SCAN's split-off energies were typically 5% under the measured ones (in Carrier and Wei, arXiv:cond-mat/0403409), while its gaps are usually too narrow, and its spin splittings have had only one test against measurement (Sakano et al., arXiv:1205.3005)."}, "notes": ["The bands, and so the gap, were made self-consistent with spin–orbit coupling, with no atom moved.", "The remaining notes are on the crystal's structure and ground state.", "r²SCAN puts Cu's and Ag's filled d levels too high, so such a compound's gap is typically 0.6 to 1.1 eV too narrow, and can close."], "structure": {"cell": {"a": 5.824, "c": 10.872}, "sites": [["Ag", "2a", 0, 0, 0], ["Ag", "2c", 0, 0.5, 0.25], ["In", "2b", 0, 0, 0.5], ["Ga", "2d", 0, 0.5, 0.75], ["S", "8g", 0.2244, 0.2653, 0.6316]], "relaxed_in": "r²SCAN", "starting_structure": "a calculated one from the Materials Project"}, "values": {"r²SCAN_gap_without_the_coupling_eV": 1.17, "r²SCAN_gap_with_the_coupling_eV": 1.16, "valence_top_at": "Γ", "conduction_bottom_at": "Γ", "valence_spin_splitting_meV": 4, "valence_spin_splitting_coefficient_α_eV_Å": 0.1, "conduction_spin_splitting_meV": 0, "conduction_spin_splitting_coefficient_α_eV_Å": "under 0.05"}, "ground_state": {"method": "r²SCAN", "program": "dft", "energy_above_hull_meV_per_atom": 0, "magnetic_order": "none"}, "notes_on_the_results": {"notes": ["Without the coupling, the valence edge at Γ has three levels within 210 meV. With it, the second pair of levels there lies 202 meV lower than the first, and the third 228 meV lower. The closest fit to one threefold level has a split-off energy of 43 meV. That doesn't count as a value, since unrelated levels can fit so small an energy by chance.", "Without the coupling, the conduction edge isn't a threefold level that lies clear of the other bands, so it gets no split-off energy.", "Spins at the valence edge: the band's two branches lie 4.3 meV apart. The edge lies 0.022 Å⁻¹ from Γ, where time reversal makes them meet, and under 1 meV higher than the band there. Near Γ they part by 2αk, with a linear coefficient α of 0.10 eV Å across [0 0 1] and next to nothing along it. The spins turn the opposite way to k as k goes round the point, in Dresselhaus's pattern. Their component along any one axis makes up at most 50% of their squared length, with each direction of k weighted by its splitting squared.", "Spins at the conduction edge: the band's two branches lie within 1 meV of each other. Near Γ they have no splitting that is linear in k, or one with a coefficient under 0.05 eV Å."]}, "run_times": {"this_property": ["r²SCAN+SOC single point with band energies (8 atoms, 4×4×4 k-mesh, with a search for the band edges): 71 s on 16 vCPUs (Intel Xeon)."]}}